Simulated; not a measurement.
{"formula": "K2UTaO6", "space_group": "Fm-3m", "property": "band gap", "method": {"name": "HSE06, without phonons or spin–orbit coupling", "program": "dft", "known_error": "We have no test on such magnets, and in our tests on four magnetic dioxides of actinides HSE06 missed the measured gap by 0.3 eV on average."}, "notes": ["Whether the gap is direct is judged in the zone of the magnetic cell, which is twice as large as the crystal's primitive cell and folds its bands.", "Spin–orbit coupling, which is left out, splits a partly filled f shell, and may change this gap markedly.", "The remaining notes are on the crystal's structure and ground state.", "The ground state's moments on uranium are the spins alone, without the orbital moments that spin–orbit coupling brings. The real moments on uranium, and their order, may be quite different, or they may vanish.", "r²SCAN+U can choose the wrong magnetic order, or give one to a crystal that really has none."], "values": {"band_gap_eV": 3.79, "gap_type": "direct", "least_direct_gap_eV": 3.79, "band_gap_with_spin_orbit_eV": null, "sizes_of_the_largest_moments_within_atomic_spheres_μB": {"U": 0.89}}, "structure": {"cell": {"a": 8.303}, "sites": [["K", "8c", 0.25, 0.25, 0.25], ["U", "4a", 0, 0, 0], ["Ta", "4b", 0.5, 0.5, 0.5], ["O", "24e", 0.2599, 0, 0]], "relaxed_in": "r²SCAN+U (U = 1 eV on uranium)", "starting_structure": "a calculated one from the Alexandria database"}, "ground_state": {"method": "r²SCAN+U", "program": "dft", "energy_above_hull_meV_per_atom": 10, "band_gap_eV": 2.55, "band_gap_with_spin_orbit_eV": 2.23, "magnetic_order": "antiferromagnetic"}, "notes_on_the_results": {"notes": ["HSE06 with spin–orbit coupling isn't set up here for magnets. The change that the coupling makes in r²SCAN+U would leave a gap of 3.47 eV, but what it does to this partly filled shell there needn't hold in HSE06."]}, "run_times": {"this_property": ["HSE06 single point with band energies, 2 runs (20 atoms, 36 k-points, bands at 3 k-points, spin-polarised): 89 s to 2.2 min each on 16 vCPUs.", "PBEsol+U single point, 2 runs (20 atoms, 16 k-points, spin-polarised): 10 to 12 s each on 4 vCPUs (Intel Xeon).", "PBEsol+U search for the lowest filling of the orbitals (20 atoms, 16 k-points, spin-polarised, light settings): 14 s on 4 vCPUs (Intel Xeon).", "Together these used 62 vCPU-minutes."]}}